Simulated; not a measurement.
{"material": "amorphous SiO₂/largely crystalline HfO₂ with an oxide layer of 75% Ge and 25% In", "family": "dipole layers between amorphous silica and largely crystalline hafnia", "design": {"dopant": "In", "codopant": "Ge", "share": 75}, "added_cations_1e14_per_cm2": {"Ge": 5.44, "In": 1.81}, "method": "Learned potentials made this structure. NEP89 quenched the two films, and PET-MAD relaxed them, and then, with every mass set to 25 u, melted the middle of the stack at 5000 K, held it at 3200 K for 4.5 ps, cooled it to 1400 K in 9 ps and then to 100 K, and relaxed it. r²SCAN at 500 eV (PAW, Γ point, dipole correction) then relaxed it for up to 12 steps, towards 0.12 eV/Å. Atoms tagged 0 stayed where the potentials put them, and those tagged 2 moved as one body. The undoped stacks' and crystalline oxides' values were calculated beforehand in the DFT code, with the same PAW files. A threshold shift is the vacuum step of a blank, which is the same stack with a layer of HfO₂, less this stack's.", "check_against_measurements": "This method missed its check: for six elements, differences between mean shifts were 0.32 V off, where 0.25 was allowed and predicting no change gives 0.44. That supports a large change's direction, and not its size. The other quantities are unchecked. No measured shift was compared for Ge. No measured shift was compared for In.", "limits": "There is no silicon channel, gate metal or fixed charge, and the layer was put at the interface by hand. The potentials have no explicit long-range electrostatics. PET-MAD's energies favour large dipoles more than r²SCAN's do, so it probably exaggerates differences between layers. The slab's free faces can set its gap. The melt's height is fixed by an assumed volume for each oxide, which the added thickness mostly repeats.", "note": "This is one small glass. Its step scatters from glass to glass by 0.6 to 1.2 V, depending on the layer, so only the mean of many is a prediction. A state's shares are as the DFT code divides it among the atoms, and another division would give other shares.", "zero_of_the_shifts": "The blank only adds HfO₂ to HfO₂, which should shift nothing, yet its vacuum step lies 0.26 ± 0.05 V from that of the stack with no layer, for an unknown cause. So the zero of these shifts is unsure by about that much, and those from the blank were mostly more negative than the measured ones. This layer's mean shift is negative from the blank and positive from the stack with no layer, so the calculation doesn't show which way it moves a threshold.", "threshold_shift_of_all_cells_V": {"mean": -0.107, "standard_error": 0.071, "cells": 124, "mean_from_the_stack_with_no_layer": 0.168}, "r2SCAN": {"vacuum_step_hafnia_less_silica_eV": -2.463, "slab_gap_eV": 3.694, "highest_filled_state_shares": {"Si": 0.02, "O": 0.95, "Hf": 0.02, "Ge": 0.01, "In": 0.0}, "lowest_empty_state_shares": {"Si": 0.02, "O": 0.58, "Hf": 0.16, "Ge": 0.12, "In": 0.13}, "threshold_shift_V": 0.769, "largest_force_left_eV_per_angstrom": 0.092, "dopants": {"Ge": {"effective_coordination_number": 4.2, "oxygen_bond_angstrom": 1.775, "share_of_its_oxygens_on_Si": 0.41, "share_of_its_oxygens_on_Hf": 0.5}, "In": {"effective_coordination_number": 5.12, "oxygen_bond_angstrom": 2.136, "share_of_its_oxygens_on_Si": 0.36, "share_of_its_oxygens_on_Hf": 0.82}}, "Si_O_Si_bridges": 42, "oxygens_on_one_Si": 12, "O_O_bonds": 0}, "structure_from_the_learned_potentials": {"cell_angstrom": [10.5, 10.5, 29.0], "elements": "Si O O O O O Si O O O O O Si Si O Si O O O Si O O O Si O Si Si Si O O Si Si O Si Si Si O O O Si Si O Si O O Si O O O O O Si O Si O O O O Si O Si O Si O O O O O O O O O O O O O O O Hf Hf O O O O O Hf Hf Hf Hf O O O O O O O Hf O Hf Hf O Hf O Hf Hf O O O O O Hf O O O O O O Hf O O O Hf O O Hf Hf O Hf O O Hf O Hf Hf O Hf O O O O O O Hf Hf Ge Ge O O O In O O O O O Ge O O O In Ge Ge O Ge O O O", "tags": "11011111001111111000010010000111011000100000100000101010101000101110011111122212122121211121221121222221222111211212211212111112221221221112221111111111111111111111111", "positions_angstrom": [[10.295, 2.719, 11.453], [10.252, 3.414, 14.668], [5.498, 1.942, 7.754], [4.917, 8.748, 11.91], [9.777, 4.186, 10.934], [3.561, 8.184, 9.707], [2.567, 6.948, 9.383], [8.64, 0.425, 14.409], [8.62, 5.064, 6.654], [3.021, 6.167, 7.96], [3.542, 1.23, 12.253], [7.146, 4.323, 11.321], [4.865, 8.919, 10.314], [6.473, 3.318, 12.404], [3.038, 7.499, 13.157], [8.939, 9.409, 14.689], [5.989, 1.986, 11.564], [2.45, 4.68, 5.751], [6.457, 4.384, 7.983], [3.416, 8.642, 6.215], [3.221, 0.674, 7.394], [8.228, 5.718, 9.288], [1.993, 8.897, 7.011], [6.089, 3.212, 6.932], [1.696, 5.235, 13.224], [8.752, 9.887, 7.276], [2.376, 6.126, 6.445], [6.188, 8.374, 7.766], [5.011, 3.895, 5.928], [3.814, 2.141, 9.861], [1.983, 6.564, 12.331], [4.594, 1.357, 11.04], [9.232, 0.253, 5.976], [8.459, 5.132, 10.802], [9.647, 7.132, 12.938], [0.744, 7.982, 7.538], [3.233, 3.182, 7.746], [9.786, 8.64, 7.448], [1.085, 7.551, 9.065], [7.53, 5.58, 7.77], [8.826, 3.444, 6.555], [0.48, 1.343, 7.594], [0.002, 1.269, 6.034], [3.533, 9.895, 5.185], [2.46, 6.161, 10.818], [3.462, 3.5, 6.147], [7.404, 2.807, 6.084], [4.726, 8.61, 7.148], [8.807, 0.345, 8.595], [3.287, 2.171, 5.24], [7.074, 6.774, 18.498], [3.953, 1.818, 8.296], [2.84, 1.098, 16.377], [2.821, 0.724, 5.788], [5.379, 8.811, 16.662], [9.991, 2.781, 5.627], [9.365, 2.076, 12.573], [9.069, 2.975, 8.097], [4.329, 8.469, 13.392], [6.768, 6.92, 7.348], [9.789, 1.638, 8.654], [0.836, 6.633, 6.607], [2.203, 1.884, 12.941], [7.237, 9.408, 7.102], [4.882, 0.017, 10.165], [10.314, 1.777, 10.137], [8.726, 6.319, 11.909], [3.229, 7.18, 5.534], [1.272, 0.677, 5.273], [6.611, 6.149, 15.96], [0.596, 7.425, 12.269], [6.107, 8.416, 9.392], [3.69, 5.293, 20.111], [0.988, 5.234, 19.86], [9.693, 7.452, 17.826], [10.122, 5.299, 23.766], [2.065, 5.304, 23.805], [7.633, 3.556, 21.997], [2.427, 1.761, 18.389], [0.917, 0.049, 23.386], [1.352, 2.787, 11.908], [10.159, 3.548, 21.809], [2.066, 8.798, 23.806], [1.64, 7.015, 18.25], [4.866, 5.31, 23.747], [10.272, 0.091, 19.693], [3.497, 8.803, 22.271], [10.375, 3.463, 19.705], [5.057, 3.539, 19.707], [3.802, 1.781, 20.11], [4.868, 1.81, 23.749], [3.754, 8.457, 20.013], [10.159, 7.05, 21.809], [4.908, 7.055, 21.789], [1.204, 3.431, 18.085], [6.4, 2.022, 19.703], [8.75, 5.306, 22.293], [6.29, 5.17, 20.19], [8.749, 1.806, 22.293], [0.917, 7.051, 23.388], [7.635, 7.058, 21.998], [6.158, 0.058, 23.381], [4.866, 8.808, 23.745], [2.439, 8.946, 18.521], [0.918, 3.55, 23.388], [2.379, 0.05, 21.988], [4.906, 3.554, 21.793], [3.925, 9.69, 14.413], [1.2, 0.046, 18.184], [8.993, 5.536, 20.148], [6.159, 3.557, 23.38], [10.408, 9.11, 15.361], [3.854, 10.479, 18.295], [7.306, 5.308, 23.81], [2.153, 8.6, 16.455], [2.381, 3.554, 21.991], [10.122, 8.807, 23.765], [0.549, 7.37, 16.364], [4.374, 6.214, 17.878], [2.068, 1.8, 23.805], [2.737, 2.861, 14.144], [6.159, 7.058, 23.378], [7.358, 3.096, 13.737], [1.062, 1.78, 19.958], [5.266, 7.047, 19.683], [2.434, 5.084, 18.412], [6.161, 0.747, 17.604], [3.498, 1.803, 22.274], [7.309, 1.81, 23.815], [7.631, 0.06, 21.999], [7.839, 1.885, 17.892], [7.306, 8.809, 23.811], [3.497, 5.305, 22.273], [5.357, 0.277, 19.62], [2.378, 7.053, 21.986], [8.749, 8.809, 22.292], [9.06, 1.806, 20.093], [3.715, 3.444, 18.188], [1.301, 5.492, 16.1], [4.906, 0.056, 21.792], [10.126, 1.8, 23.762], [10.157, 0.047, 21.806], [0.005, 7.109, 19.741], [4.703, 0.269, 16.229], [4.411, 3.217, 14.496], [7.643, 5.148, 18.998], [4.28, 4.512, 15.688], [5.086, 3.926, 13.037], [5.614, 7.707, 14.028], [1.814, 10.206, 15.14], [8.848, 8.468, 13.363], [1.06, 8.838, 19.995], [1.279, 0.706, 13.523], [6.233, 8.952, 19.531], [8.708, 3.794, 18.454], [6.306, 7.831, 15.596], [10.039, 6.392, 14.432], [8.368, 2.274, 16.099], [8.843, 0.118, 18.155], [7.937, 8.72, 18.245], [5.396, 5.218, 16.797], [0.626, 4.867, 14.568], [6.302, 4.131, 17.888], [8.81, 2.252, 14.31], [7.888, 8.681, 15.797], [9.062, 8.752, 20.133], [5.231, 1.821, 15.132]]}, "structure_after_r2SCAN": {"cell_angstrom": [10.5, 10.5, 29.0], "elements": "Si O O O O O Si O O O O O Si Si O Si O O O Si O O O Si O Si Si Si O O Si Si O Si Si Si O O O Si Si O Si O O Si O O O O O Si O Si O O O O Si O Si O Si O O O O O O O O O O O O O O O Hf Hf O O O O O Hf Hf Hf Hf O O O O O O O Hf O Hf Hf O Hf O Hf Hf O O O O O Hf O O O O O O Hf O O O Hf O O Hf Hf O Hf O O Hf O Hf Hf O Hf O O O O O O Hf Hf Ge Ge O O O In O O O O O Ge O O O In Ge Ge O Ge O O O", "tags": "11011111001111111000010010000111011000100000100000101010101000101110011111122212122121211121221121222221222111211212211212111112221221221112221111111111111111111111111", "positions_angstrom": [[10.306, 2.638, 11.403], [10.265, 3.258, 14.542], [5.498, 1.942, 7.754], [4.977, 8.77, 11.831], [9.792, 4.095, 10.88], [3.543, 8.125, 9.714], [2.552, 6.906, 9.355], [8.621, 0.241, 14.235], [8.62, 5.064, 6.654], [3.021, 6.167, 7.96], [3.544, 1.145, 12.202], [7.151, 4.152, 11.214], [4.844, 8.898, 10.242], [6.487, 3.16, 12.308], [3.057, 7.41, 12.996], [8.968, 9.243, 14.536], [6.021, 1.803, 11.507], [2.45, 4.68, 5.751], [6.457, 4.384, 7.983], [3.416, 8.642, 6.215], [3.221, 0.674, 7.394], [8.236, 5.688, 9.281], [1.993, 8.897, 7.011], [6.089, 3.212, 6.932], [1.821, 5.101, 13.146], [8.752, 9.887, 7.276], [2.376, 6.126, 6.445], [6.188, 8.374, 7.766], [5.011, 3.895, 5.928], [3.834, 2.182, 9.862], [2.024, 6.418, 12.221], [4.581, 1.295, 10.977], [9.232, 0.253, 5.976], [8.45, 5.006, 10.746], [9.682, 6.944, 12.848], [0.744, 7.982, 7.538], [3.233, 3.182, 7.746], [9.786, 8.64, 7.448], [1.079, 7.538, 9.065], [7.53, 5.58, 7.77], [8.826, 3.444, 6.555], [0.48, 1.343, 7.594], [0.002, 1.269, 6.034], [3.533, 9.895, 5.185], [2.488, 6.016, 10.72], [3.462, 3.5, 6.147], [7.404, 2.807, 6.084], [4.726, 8.61, 7.148], [8.807, 0.345, 8.595], [3.287, 2.171, 5.24], [7.131, 6.505, 18.252], [3.953, 1.818, 8.296], [2.882, 0.901, 16.173], [2.821, 0.724, 5.788], [5.415, 8.572, 16.457], [9.991, 2.781, 5.627], [9.346, 1.951, 12.469], [9.069, 2.975, 8.097], [4.364, 8.337, 13.245], [6.768, 6.92, 7.348], [9.789, 1.638, 8.654], [0.836, 6.633, 6.607], [2.186, 1.759, 12.87], [7.237, 9.408, 7.102], [4.754, -0.015, 10.03], [10.378, 1.697, 10.109], [8.684, 6.131, 11.91], [3.229, 7.18, 5.534], [1.272, 0.677, 5.273], [6.696, 5.934, 15.71], [0.609, 7.22, 12.146], [6.121, 8.41, 9.384], [3.756, 5.017, 19.837], [1.06, 4.955, 19.572], [9.754, 7.181, 17.596], [10.191, 5.015, 23.493], [2.134, 5.021, 23.532], [7.702, 3.273, 21.724], [2.474, 1.512, 18.15], [0.986, -0.234, 23.113], [1.344, 2.72, 11.893], [10.228, 3.265, 21.536], [2.135, 8.514, 23.532], [1.714, 6.777, 18.027], [4.935, 5.027, 23.474], [10.344, -0.194, 19.422], [3.566, 8.52, 21.998], [10.435, 3.208, 19.43], [5.101, 3.289, 19.439], [3.857, 1.512, 19.849], [4.937, 1.526, 23.476], [3.834, 8.213, 19.765], [10.228, 6.767, 21.536], [4.977, 6.772, 21.516], [1.238, 3.152, 17.812], [6.446, 1.761, 19.461], [8.819, 5.023, 22.02], [6.362, 4.896, 19.955], [8.818, 1.523, 22.02], [0.986, 6.768, 23.115], [7.704, 6.775, 21.725], [6.227, -0.225, 23.108], [4.936, 8.524, 23.472], [2.512, 8.686, 18.275], [0.987, 3.266, 23.115], [2.448, -0.233, 21.714], [4.976, 3.27, 21.52], [3.973, 9.537, 14.281], [1.261, -0.224, 17.919], [9.064, 5.268, 19.885], [6.228, 3.274, 23.107], [10.425, 8.935, 15.229], [3.91, 10.225, 18.034], [7.376, 5.025, 23.537], [2.211, 8.354, 16.215], [2.45, 3.27, 21.718], [10.191, 8.523, 23.492], [0.6, 7.142, 16.146], [4.442, 6.003, 17.642], [2.138, 1.516, 23.532], [2.704, 2.733, 14.088], [6.228, 6.774, 23.104], [7.354, 2.961, 13.658], [1.1, 1.512, 19.706], [5.335, 6.778, 19.431], [2.467, 4.819, 18.08], [6.236, 0.468, 17.382], [3.567, 1.519, 22.0], [7.378, 1.526, 23.542], [7.7, -0.224, 21.726], [7.903, 1.588, 17.737], [7.376, 8.526, 23.538], [3.566, 5.022, 22.0], [5.409, 0.0, 19.36], [2.447, 6.77, 21.713], [8.818, 8.525, 22.019], [9.104, 1.524, 19.804], [3.757, 3.183, 17.927], [1.407, 5.246, 15.977], [4.975, -0.227, 21.519], [10.196, 1.517, 23.489], [10.226, -0.237, 21.533], [0.092, 6.84, 19.486], [4.743, 0.054, 16.011], [4.407, 3.046, 14.344], [7.699, 4.88, 18.747], [4.301, 4.361, 15.507], [5.072, 3.761, 12.892], [5.626, 7.496, 13.826], [1.816, 10.021, 15.0], [8.909, 8.3, 13.224], [1.131, 8.584, 19.749], [1.274, 0.555, 13.407], [6.305, 8.687, 19.292], [8.753, 3.525, 18.221], [6.344, 7.614, 15.377], [10.14, 6.202, 14.326], [8.442, 2.041, 15.959], [8.921, -0.177, 17.9], [7.987, 8.442, 17.987], [5.481, 5.024, 16.565], [0.743, 4.63, 14.436], [6.345, 3.9, 17.641], [8.805, 2.081, 14.185], [7.914, 8.476, 15.611], [9.128, 8.47, 19.874], [5.24, 1.657, 14.97]]}, "run_times": ["melt and quench of 2 cells with the learned potential PET-MAD, 64 runs (167 atoms): 2,345 to 8,513 s each on 4 vCPUs (AMD EPYC, Intel Xeon).", "r²SCAN relaxation, 126 runs (167 atoms): 116 to 744 s each on 16 vCPUs (AMD EPYC, Intel Xeon).", "HSE06 single point, 4 runs (167 atoms): 436 to 985 s each on 16 vCPUs (AMD EPYC, Intel Xeon).", "r²SCAN relaxation (167 atoms): 988 s on 16 vCPUs (Intel Xeon)."]}